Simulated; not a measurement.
{"formula": "Hg3Se2Br2", "space_group": "C2/m", "property": "the gap in a hybrid whose exact exchange follows the crystal's screening at every distance", "method": {"name": "a range-separated dielectric-dependent hybrid, starting from the crystal as relaxed in r²SCAN+rVV10", "program": "dft", "run_in": "DD-RSH-CAM with spin–orbit coupling", "in_general": "DD-RSH-CAM (Chen et al., 2018, Phys. Rev. Materials 2, 073803) has full exact exchange at short range, and at long range a share 1/ε∞, by r²SCAN. Elements beyond Ni bring spin–orbit coupling, except beside some lanthanides. Zero-point motion is omitted. On 37 semiconductors without O or Cu, at measured cells, its mean error was 0.16 eV, and plain HSE06's 0.22. Many oxides' gaps are 0.5 to 1 eV too wide. The DFT code gives the permittivity, the screening and the levels. Our own scripts fit the range, and find the band edges, taking levels between the k-mesh's points from a like hybrid of shorter range."}, "values": {"band_gap_by_DD-RSH-CAM_in_eV": 2.9, "excess_of_the_least_direct_gap_over_the_band_gap_by_DD-RSH-CAM_in_eV": 0.12, "electronic_permittivity_by_r²SCAN": 5.9, "inverse_range_of_the_screening_in_Å⁻¹": 1.2}, "structure": {"cell": {"a": 17.515, "b": 9.339, "c": 9.889, "beta": 90.53}, "sites": [["Hg", "4e", 0.25, 0.25, 0], ["Hg", "4g", 0, 0.2382, 0], ["Hg", "4i", 0.2262, 0, 0.2842], ["Hg", "4i", 0.4723, 0, 0.7263], ["Hg", "8j", 0.1231, 0.224, 0.7044], ["Se", "8j", 0.0202, 0.232, 0.2535], ["Se", "8j", 0.2334, 0.268, 0.2538], ["Br", "4i", 0.1173, 0, 0.5057], ["Br", "4i", 0.1272, 0, 0.9764], ["Br", "4i", 0.3762, 0, 0.4718], ["Br", "4i", 0.3768, 0, 0.0259]], "relaxed_in": "r²SCAN+rVV10", "starting_structure": "a measured one from the Crystallography Open Database"}, "notes_on_the_results": {"notes": ["The DFT code calculated the crystal as relaxed in r²SCAN+rVV10, with no atom moved, and made its orbitals self-consistent in the dielectric-dependent hybrid DD-RSH-CAM. Here its share of exact exchange falls from 100% at short range to 16.9% at long range, and the rest is PBE's. The share is half way down when two electrons are 0.40 Å apart.", "The share at long range is the inverse of the electronic permittivity, which by perturbation theory in r²SCAN is 5.90, the mean of the principal values 5.86, 5.89 and 5.96.", "The inverse range, μ = 1.20 Å⁻¹, is fitted to the screening, as calculated at 1828 wavevectors in the random-phase approximation on r²SCAN's bands.", "Band gap in DD-RSH-CAM, with spin–orbit coupling: 2.90 eV, indirect, from the zone-boundary point k = (1, 0, 0) to Γ. The least direct gap is 3.02 eV, at Γ. Without the coupling the band gap is 2.95 eV. The change that the coupling makes was found on a coarser k-mesh. Here k is in the reciprocal axes of the conventional cell."]}, "run_times": {"this_calculation": ["r²SCAN DFPT permittivity and Born charges with their ground state (28 atoms, 3×3×3 k-mesh, further k-points of its own for the field's response): 5.5 min on 16 vCPUs (Intel Xeon).", "RPA@r²SCAN dielectric matrix at one q-point with its ground state (28 atoms, 1 k-point, 3,374 empty bands, 100 eV screening cutoff): 2.0 min on 16 vCPUs (AMD EPYC).", "DD-RSH-CAM single point, 2 runs (28 atoms): 2.1 min (9 k-points) and 3.4 min (15 k-points) on 32 vCPUs (AMD EPYC).", "DD-RSH-CAM's screened stand-in single point with band energies, 2 runs (28 atoms, bands at 5 k-points): 4.5 min (9 k-points) and 15 min (15 k-points) on 32 vCPUs.", "r²SCAN+SOC single point with band energies (28 atoms, 9 k-points, with a search for the band edges over many further k-points): 39 s on 16 vCPUs (AMD EPYC).", "DD-RSH-CAM+SOC single point (28 atoms, 9 k-points): 35 min on 32 vCPUs (Intel Xeon).", "DD-RSH-CAM's screened stand-in+SOC single point with band energies (28 atoms, 9 k-points, bands at 1 k-point): 25 min on 32 vCPUs (Intel Xeon).", "Together these used 48 vCPU-hours."]}}